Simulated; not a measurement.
{"formula": "KMnUS3", "space_group": "Cmcm", "property": "a calculation that gave no result", "of": {"calculation": "a sum over the Fermi surface"}, "method": {"name": "a sum over the Fermi surface, for the crystal as relaxed in r²SCAN", "program": "dft"}, "notes": ["The remaining notes are on the crystal's structure and ground state.", "A partly filled 5f shell has several states in r²SCAN, and a calculation can end in one that is up to 0.1 eV per atom above the lowest, with another gap and another ranking of the magnetic orders.", "The ground state's moments on uranium are the spins alone, without the orbital moments that spin–orbit coupling brings. The real moments on uranium, and their order, may be quite different, or they may vanish.", "r²SCAN puts the filled 5f levels of uranium too high and the empty ones too low, which can close a gap, and then makes its magnetic order unreliable.", "Without a U, r²SCAN can turn an insulating sulfide or selenide with moments into a metal, as r²SCAN did GaV₄S₈ in our tests, though most such metals had no gap in HSE06 either.", "r²SCAN can give a metal moments that are too large, or that the real one lacks, and can choose the wrong order."], "caution": "The crystal's structure or ground state is in some doubt; see the notes after the results.", "structure": {"cell": {"a": 4.032, "b": 14.132, "c": 10.712}, "sites": [["K", "4c", 0, 0.2601, 0.25], ["Mn", "4c", 0, 0.5372, 0.25], ["U", "4a", 0, 0, 0], ["S", "4c", 0, 0.9407, 0.25], ["S", "8f", 0, 0.3734, 0.5654]], "relaxed_in": "r²SCAN", "starting_structure": "a calculated one from the Alexandria database"}, "ground_state": {"method": "r²SCAN", "program": "dft", "energy_above_hull_meV_per_atom": 13, "magnetic_order": "ferrimagnetic", "kind_of_order_is_decided_in_this_method": false}, "notes_on_the_results": {"notes": ["The sums over the Fermi surface didn't settle. Its pockets are too small for the densest k-meshes that were used.", "The remaining notes are on the crystal's structure and ground state.", "The magnetic order is undecided, since the lowest states are too close to rank with confidence."]}, "run_times": {"this_calculation": ["r²SCAN single point with band energies, 40 runs (12 atoms, 288 k-points, spin-polarised): from 38 s (bands at 134 k-points) to 5.4 min (bands at 724 k-points) on 16 vCPUs, summing to 2.1 h.", "BoltzTraP2, band interpolation and Boltzmann transport, 5 runs (12 atoms, 7 bands): from 4 s (66 irreducible k-points) to 33 s (2,208 irreducible k-points) on 4 vCPUs (AMD EPYC), summing to 52 s.", "BoltzTraP2, band interpolation and Boltzmann transport, 2 runs (12 atoms, 7 bands): 98 s (5,935 irreducible k-points) and 20 min (15,921 irreducible k-points) on 32 vCPUs.", "Together these used 45 vCPU-hours."]}}